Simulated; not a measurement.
{"formula": "Rb2VF4", "space_group": "I4/mmm", "property": "refractive index and optical absorption", "method": {"name": "r²SCAN+U by independent particles, moved to HSE06's gap, without excitons, local fields, phonons or spin–orbit coupling", "program": "dft", "known_error": "We have no test on magnets, and in our tests on 54 other crystals with direct gaps over 1.2 eV, it missed the refractive index measured below the gap by 3% on average."}, "notes": ["In a magnet one shift for all transitions is crude, and those within an ion's own shell, which colour many such crystals, are missing.", "The onsets share the error of HSE06's gap. In our tests on 44 magnetic insulators of 3d metals, HSE06 missed the measured gap, mostly an edge of absorption, by 0.7 eV on average, and was usually too wide.", "The remaining notes are on the crystal's structure and ground state.", "In our tests on five chlorides and bromides, the gap in r²SCAN with a U was up to 1.5 eV too narrow. We have tested no fluoride, whose gap may be several eV too narrow.", "r²SCAN+U can choose the wrong magnetic order, or give one to a crystal that really has none."], "caution": "Some of these results are doubtful; see the notes after them.", "values": {"refractive_index_at_long_wavelengths": 1.5, "electronic_permittivity": 2.24, "refractive_index_at_589_nm": 1.51, "birefringence_at_long_wavelengths": 0.004, "birefringence_at_589_nm": 0.003, "abbe_number": 73, "onset_of_direct_absorption_at_1_per_μm_eV": 5.43, "onset_above_band_gap_eV": 2.12, "onset_of_direct_absorption_at_10_per_μm_eV": 5.83, "direct_absorption_at_589_nm_per_μm": 0, "efficiency_of_an_ideal_solar_cell_0.5_μm_thick_by_direct_absorption_percent": 0.0}, "structure": {"cell": {"a": 4.176, "c": 13.836}, "sites": [["Rb", "4e", 0, 0, 0.3533], ["V", "2a", 0, 0, 0], ["F", "4c", 0, 0.5, 0], ["F", "4e", 0, 0, 0.1509]], "relaxed_in": "r²SCAN+U (U = 1 eV on V)", "starting_structure": "a calculated one from the Alexandria database"}, "ground_state": {"method": "r²SCAN+U", "program": "dft", "energy_above_hull_meV_per_atom": 0, "magnetic_order": "antiferromagnetic"}, "notes_on_the_results": {"notes": ["Every transition is moved up by 0.88 eV, which makes the least direct gap 3.34 eV, as in HSE06. The band gap in HSE06 is 3.31 eV, and without phonons nothing is absorbed between the two.", "The transition across r²SCAN+U's least direct gap is forbidden or nearly so: its Kane energy 2|p|²/m is under 0.01 eV. No transition at that point up to 3.0 eV higher has a mean Kane energy of 1 eV.", "Direct absorption that is under 1 per μm, but can still matter in a thick piece, begins at the least direct gap of 3.34 eV.", "Some polarisation reaches 1 per μm at 5.04 eV, but from 5.13 to 5.39 eV none does, and only at 5.46 eV do they all. By axis, it is first reached at 5.45 eV across c and 5.04 eV along c. In between, the strongest absorption falls back to 0.18 per μm, at 5.28 eV.", "Up to 10 eV, the mean ε₂, smoothed by 0.1 eV, has a peak of 0.57 at 5.9 eV.", "A weaker band lies below the main absorption, and the onset at 1 per μm may be either's."]}, "run_times": {"this_property": ["HSE06 single point with band energies (14 atoms, 36 k-points, bands at 3 k-points, spin-polarised): 13 s on 16 vCPUs (AMD EPYC).", "r²SCAN+U single point with independent-particle optics (14 atoms, 200 k-points, 100-point k-mesh for the optics, 118 bands, k·p interpolation between the k-points, spin-polarised): 20 s on 16 vCPUs (AMD EPYC).", "r²SCAN+U single point with independent-particle optics (14 atoms, 200 k-points, 1 k-point for the optics, 32 empty bands, spin-polarised): 19 s on 16 vCPUs (AMD EPYC).", "Together these used 14 vCPU-minutes."]}}